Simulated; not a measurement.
{"formula": "Sc2MgPd4Ga", "space_group": "P4/mmm", "property": "relaxed structure and formation energy", "method": {"name": "r²SCAN", "program": "dft", "known_error": "On alloys and other crystals with few anions or none in our tests, it missed measured formation enthalpies by 0.05 eV per atom and volumes by 1.5% on average. Its competing phases and elements may have used any of our builds. Put on one zero, their energies agreed within 0.13 meV per atom in nine of ten, but about one magnetic run in fifty ended in another state."}, "notes": ["A learned potential took the relaxation's first steps, and DFT finished it. No distortion of lower symmetry was looked for, except any that an order of spins or orbitals brings, so the crystal may be unstable against one.", "The hull is built from a list of measured and predicted phases of these elements, in the same method. Most of those were relaxed by a learned potential and then loosely by DFT, which in a few left the potential's cell as it was.", "In our tests the cohesive energies of 22 transition metals missed by 0.4 eV per atom on average, and a compound carries its elements' errors in proportion.", "The states at the Fermi level are averaged over about 0.1 eV.", "A label such as Sc1 counts that element's sites, in the structure's order.", "The formation energy is relative to hcp Sc (ferromagnetic in r²SCAN, unlike the real metal; the moments lower that metal by about 40 meV per Sc atom), hcp Mg, fcc Pd (ferromagnetic in r²SCAN, unlike the real metal; the moments lower that metal by about 10 meV per Pd atom) and α-Ga.", "Our list of phases has no other structure of this formula, so none was compared."], "values": {"formation_energy_eV_per_atom": -0.85, "energy_above_hull_meV_per_atom": 15, "cohesive_energy_eV_per_atom": 4.48, "band_gap_eV": 0.0, "states_at_fermi_level_per_eV_per_atom": 0.51, "unenhanced_sommerfeld_coefficient_mJ_per_K2_per_mol_of_atoms": 1.2, "density_g_per_cm3": 7.73, "volume_Å3_per_atom": 16.37, "magnetic_order": "none", "dimensions_of_bonding": 3, "is_polar": false, "nearest_neighbours_Å": {"Pd–Ga": 2.75, "Sc–Pd": 2.75, "Mg–Pd": 2.79}, "neighbours": {"Sc1": "8 Pd at 2.75 Å, 2 Mg at 3.20 Å and 4 Ga at 3.20 Å", "Sc2": "8 Pd at 2.79 Å, 2 Ga at 3.20 Å and 4 Mg at 3.20 Å", "Mg": "8 Pd at 2.79 Å and 6 Sc at 3.20 Å", "Pd": "4 Sc (2 at 2.75 and 2 at 2.79 Å), 2 Ga at 2.75 Å, 2 Mg at 2.79 Å and 6 Pd (1 at 3.12, 4 at 3.20 and 1 at 3.27 Å)", "Ga": "8 Pd at 2.75 Å and 6 Sc at 3.20 Å"}, "lowest_mixture_of_other_formulas": [{"formula": "Sc2MgPd5", "space_group": "Pbam", "share_of_atoms": 0.5, "formation_energy_eV_per_atom": -0.883, "structure_is_by_analogy": true}, {"formula": "ScPdGa", "space_group": "Pnma", "share_of_atoms": 0.375, "formation_energy_eV_per_atom": -0.892, "structure_is_from": "the Materials Project"}, {"formula": "MgPd", "space_group": "Pm-3m", "share_of_atoms": 0.125, "formation_energy_eV_per_atom": -0.717, "structure_is_from": "the Materials Project"}], "energy_above_that_mixture_meV_per_atom": 15}, "structure": {"cell": {"a": 4.526, "c": 6.391}, "sites": [["Sc", "1a", 0, 0, 0], ["Sc", "1d", 0.5, 0.5, 0.5], ["Mg", "1b", 0, 0, 0.5], ["Pd", "4i", 0, 0.5, 0.2442], ["Ga", "1c", 0.5, 0.5, 0]], "relaxed_in": "r²SCAN", "before_relaxation": {"source": "a calculated one from the Open Quantum Materials Database", "space_group": "P4/mmm", "cell": {"a": 4.559, "c": 6.46}, "sites": [["Sc", "1a", 0, 0, 0], ["Sc", "1d", 0.5, 0.5, 0.5], ["Mg", "1b", 0, 0, 0.5], ["Pd", "4i", 0, 0.5, 0.2449], ["Ga", "1c", 0.5, 0.5, 0]]}}, "notes_on_the_results": {"notes": ["No lower state came from starting with parallel or opposed spins."]}, "run_times": {"relaxation_and_ground_state": ["The learned potential PET-MAD, first guess at the structure, which DFT may not use (8 atoms): 11 s on 4 vCPUs (Intel Xeon).", "r²SCAN single point, 9 runs: from 7 s (8 atoms, 256 k-points, light settings) to 31 s (16 atoms, 128 k-points, spin-polarised, light settings) on 4 vCPUs (AMD EPYC), summing to 2.2 min.", "r²SCAN single point, 2 runs (16 atoms, 128 k-points, spin-polarised, light settings): 11 to 14 s each on 16 vCPUs (AMD EPYC).", "r²SCAN relaxation (8 atoms, 256 k-points, 4 steps): 15 s on 4 vCPUs (AMD EPYC).", "r²SCAN relaxation (8 atoms, 640 k-points, 5 steps): 8 s on 16 vCPUs (AMD EPYC).", "r²SCAN single point with band energies (8 atoms, 360 k-points, bands at 165 k-points): 15 s on 4 vCPUs (AMD EPYC).", "Together these used 20 vCPU-minutes."]}}